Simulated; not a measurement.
{"formula": "Zn3Al2SeS5", "space_group": "R3", "property": "second-order optical susceptibility", "method": {"name": "r²SCAN perturbation theory to third order, for the electrons at low frequency with the ions held", "program": "The DFT code, with our own scripts for the figures over directions", "known_error": "In our tests on 17 crystals with gaps over 1.5 eV in r²SCAN, a main entry was typically 15% from the one measured with infrared light and at worst 3 times it, in NaNO₂, and small entries were far rougher."}, "notes": ["The response has local fields but no excitons, and keeps r²SCAN's own gap, which is about 2.9 eV on its k-mesh, though a mesh can miss the band edges.", "d is half of χ⁽²⁾, in Voigt's notation with x along a and z along c. Symmetry, and Kleinman's at low frequency, gives the entries that aren't listed, and all change sign in the inverted crystal.", "A powder's d is Kurtz and Perry's root mean square over orientations, which ignores phase matching. The largest d is a size, without its sign.", "Miller's ratio is the powder's d over the cube of the mean linear susceptibility.", "The remaining notes are on the crystal's structure and ground state.", "The gap in r²SCAN is typically 20 to 30% too narrow, by our tests."], "values": {"powder_d_pm_per_V": 3.79, "largest_d_with_pump_and_harmonic_polarised_alike_pm_per_V": 5.24, "light_polarised_for_that_d": "at θ = 63° from z and φ = −1° from x", "d_pm_per_V": {"d31": -3.74, "d33": 2.93, "d11": -2.07, "d22": -0.08}, "refractive_indices_for_light_polarised": {"across c": 2.247, "along c": 2.259}, "miller_ratio_pm_per_V": 0.056}, "structure": {"cell": {"a": 6.637, "c": 18.379}, "sites": [["Zn", "9b", 0.0062, 0.3238, 0], ["Al", "3a", 0, 0, 0.165], ["Al", "3a", 0, 0, 0.5028], ["Se", "3a", 0, 0, 0.9435], ["S", "3a", 0, 0, 0.2894], ["S", "3a", 0, 0, 0.6277], ["S", "9b", 0.0244, 0.336, 0.1271]], "relaxed_in": "r²SCAN", "starting_structure": "a calculated one, made by putting other elements into a structure from the Materials Project or the Crystallography Open Database and relaxing it with the learned potential PET-OMat"}, "ground_state": {"method": "r²SCAN", "program": "dft", "energy_above_hull_meV_per_atom": 28, "magnetic_order": "none"}, "run_times": {"this_property": ["r²SCAN DFPT Raman tensors and χ⁽²⁾ with their ground state (11 atoms, 4×4×4 k-mesh, 5×5×5 k-mesh for the density and further k-points of its own for the field's response): 9.6 min on 16 vCPUs (Intel Xeon)."]}}